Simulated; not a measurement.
{"formula": "FeNi", "space_group": "C2/m", "property": "orbital make-up of the electronic states", "method": {"name": "r²SCAN, with Löwdin's projections of the states", "program": "our DFT code", "known_error": "In our tests on 61 crystals, our DFT code and VASP agreed within 0.05 eV on a centre and 1 point on a share nine times in ten, but another choice of orbitals often changes a share by 10 to 60% of itself, and typically moves a centre by 0.1 eV, or by 0.3 for an early metal's d and 0.7 for a metal's p."}, "notes": ["Our DFT code projects the states on free atoms' orbitals, made orthogonal by Löwdin's method, and our own script averages over energy, so counts and shares are approximate.", "A shell's centre is the mean energy of the middle 80% of its filled states, over all its element's atoms, and its marks are the means around their 10% and 90% points. Its count includes its share of the bonds, so a formally empty shell has one too.", "Energies are from the Fermi level, and states are counted down to −12 eV. A shell may have gaps between its marks, so its centre is a mean and needn't be a level. Weight in a distant band can pull a mark far out, and the centre too.", "Densities of states are of both spins, and are converged to about 5%, except beside narrow peaks and in dips. Those at the Fermi level are averaged over about 0.1 eV, so beside a steep edge they take in its tail.", "The rest of the states lies in shells that aren't named, such as most elements' outer s, or in no orbital, as between the atoms. Most metals' empty p shells aren't projected on, so their neighbours' counts and shares take in part of that weight.", "The remaining notes are on the crystal's structure and ground state.", "r²SCAN puts the magnetic metals Cr, Fe and Co too low in energy beside many of their compounds, so one that has been made can seem unstable, most of all where that element is among its competing phases.", "r²SCAN can give a metal moments that are too large, or that the real one lacks, and can choose the wrong order."], "caution": "The crystal's structure or ground state is in some doubt; see the notes after the results.", "values": {"filled_shells": {"Fe 3d": {"electrons_per_atom": 6.7, "centre_eV": -2.83, "lower_mark_eV": -5.0, "upper_mark_eV": -1.0}, "Ni 3d": {"electrons_per_atom": 8.8, "centre_eV": -2.26, "lower_mark_eV": -4.1, "upper_mark_eV": -0.8}}, "states_at_the_fermi_level_per_eV_per_atom": 0.62, "mean_states_per_eV_per_atom_in_ranges_from_the_fermi_level": {"−1.5 to 0 eV": 1.47, "−0.3 to 0 eV": 0.68, "0 to 0.3 eV": 0.68, "0 to 1.5 eV": 0.72}, "shares_at_the_fermi_level_percent": {"Ni 3d": 55, "Fe 3d": 30, "the rest": 15}, "states_at_the_fermi_level_per_eV_per_atom_of_its_element": {"Fe 3d": 0.37, "Ni 3d": 0.68}}, "structure": {"cell": {"a": 4.221, "b": 2.603, "c": 8.366, "beta": 102.53}, "sites": [["Fe", "4i", 0.2053, 0, 0.3712], ["Ni", "4i", 0.2748, 0, 0.876]], "relaxed_in": "r²SCAN", "starting_structure": "a calculated one from the Alexandria database"}, "ground_state": {"method": "r²SCAN", "program": "our DFT code", "energy_above_hull_meV_per_atom": 91, "magnetic_order": "ferromagnetic"}, "notes_on_the_results": {"notes": ["Within 1.5 eV of the Fermi level the density of states, per eV and atom and averaged over about 0.1 eV, is highest (2.75) at −1.30 eV. Within 1.5 eV of the Fermi level it is lowest (0.60) at +1.45 eV.", "The remaining notes are on the crystal's structure and ground state.", "The crystal lies 91 meV per atom above another structure of this formula, a measured one (COD 9010017) in space group P4/mmm."]}, "run_times": {"this_property": ["Our DFT code, r²SCAN single point with density of states (4 atoms, 16×16×16 k-mesh, 30×30×30 k-mesh for the density of states, spin-polarised): 2.5 min on 16 vCPUs (Intel Xeon)."]}}